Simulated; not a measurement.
{"material": "amorphous SiO₂/largely crystalline HfO₂ with an oxide layer of Ac, at 10.9×10¹⁴ cations/cm²", "family": "thinner and thicker dipole layers between amorphous silica and largely crystalline hafnia", "design": {"dopant": "Ac", "codopant": null, "share": 50, "cations": 12}, "added_cations_1e14_per_cm2": {"Ac": 10.88}, "method": "Learned potentials made this structure. NEP89 quenched the two films, and PET-MAD relaxed them, and then, with every mass set to 25 u, melted the middle of the stack at 5000 K, held it at 3200 K for 4.5 ps, cooled it to 1400 K in 9 ps and then to 100 K, and relaxed it. r²SCAN at 500 eV (PAW, Γ point, dipole correction) then relaxed it for up to 12 steps, towards 0.12 eV/Å. Atoms tagged 0 stayed where the potentials put them, and those tagged 2 moved as one body. The undoped stacks' and crystalline oxides' values were calculated beforehand in the DFT code, with the same PAW files. A threshold shift is the vacuum step of a blank, which is the same stack with a layer of HfO₂, less this stack's. The blank's layer has as many cations as this one. What HSE06 adds to the blank is taken from a blank with eight. No cell was tested for whether bonds still join the silica to the hafnia.", "check_against_measurements": "At this dose the method failed its check. With La, Al and Y, mean shifts from the blank were 0.37 V off, where predicting no shift gives 0.29, though the three came out in the measured order. From the stack with no layer, which wasn't the check's zero, they were 0.20 V off. The measured values were interpolated or scaled from other doses, and the other elements and quantities are unchecked at this one. No measured shift was compared for Ac.", "limits": "There is no silicon channel, gate metal or fixed charge, and the layer was put at the interface by hand. The potentials have no explicit long-range electrostatics. PET-MAD's energies favour large dipoles more than r²SCAN's do, so it probably exaggerates differences between layers. The slab's free faces can set its gap. The melt's height is fixed by an assumed volume for each oxide, which the added thickness mostly repeats.", "note": "This is one small glass. Its step scatters from glass to glass by 0.6 to 1.2 V, depending on the layer, so only the mean of many is a prediction. A state's shares are as the DFT code divides it among the atoms, and another division would give other shares.", "zero_of_the_shifts": "The blank only adds HfO₂ to HfO₂, which should shift nothing, yet its vacuum step lies 0.41 ± 0.05 V from that of the stack with no layer, for an unknown cause. So the zero of these shifts is unsure by about that much, and those from the blank were mostly more negative than the measured ones.", "threshold_shift_of_all_cells_V": {"mean": -0.761, "standard_error": 0.081, "cells": 127, "mean_from_the_stack_with_no_layer": -0.349}, "r2SCAN": {"vacuum_step_hafnia_less_silica_eV": -0.933, "slab_gap_eV": 3.773, "highest_filled_state_shares": {"Si": 0.0, "O": 0.92, "Hf": 0.0, "Ac": 0.07}, "lowest_empty_state_shares": {"Si": 0.0, "O": 0.41, "Hf": 0.55, "Ac": 0.03}, "threshold_shift_V": -0.52, "largest_force_left_eV_per_angstrom": 0.262, "dopants": {"Ac": {"effective_coordination_number": 5.96, "oxygen_bond_angstrom": 2.553, "share_of_its_oxygens_on_Si": 0.4, "share_of_its_oxygens_on_Hf": 0.53}}, "Si_O_Si_bridges": 41, "oxygens_on_one_Si": 14, "O_O_bonds": 0}, "structure_from_the_learned_potentials": {"cell_angstrom": [10.5, 10.5, 32.0], "elements": "Si O O O O Si O Si O O O O O O O O Si O O O O Si Si O Si Si Si Si O O O O O O O O O Si O O O Si Si O O O Si O Si Si Si Si O O Si O O O O O O O Si Si O O Si Si O Si O O O O O O O Hf O O O O O O Hf Hf Hf Hf Hf Hf Hf O O Hf Hf Hf Hf Hf Hf Hf Hf Hf Hf O O O O O Hf O O O Hf O O Hf O O O O O O O O O O O O O Hf O O Hf O O O O O Hf O O O O O O Ac O Ac Ac O O O Ac Ac O O O O O Ac Ac O O O O Ac O Ac Ac O O O Ac Ac", "tags": "000001100110010111111111100010001000000110111110011101001001010011111110221112121112121112222121111112212212211121221112221222122211222211122112111111111111111111111111111111", "positions_angstrom": [[9.438, 1.567, 7.608], [3.667, 6.087, 7.768], [10.252, 8.343, 5.988], [7.912, 2.169, 7.761], [0.241, 3.894, 8.889], [0.456, 7.002, 11.925], [8.235, 4.096, 13.189], [0.986, 3.529, 7.516], [6.335, 0.138, 7.523], [8.274, 9.409, 12.583], [6.205, 10.289, 11.154], [3.45, 8.221, 9.291], [4.907, 9.695, 5.631], [2.101, 2.171, 10.178], [9.073, 8.654, 8.487], [0.601, 5.509, 11.095], [4.068, 7.328, 16.355], [7.032, 2.278, 11.724], [4.081, 4.022, 10.559], [3.055, 8.445, 16.937], [3.271, 4.227, 14.754], [4.967, 5.276, 11.098], [7.7, 3.776, 11.704], [1.832, 7.552, 12.497], [10.07, 4.908, 9.947], [6.342, 1.71, 7.878], [2.511, 9.424, 8.701], [1.383, 8.343, 6.191], [10.466, 2.182, 13.79], [2.467, 2.821, 7.638], [5.47, 8.047, 7.571], [5.261, 2.635, 7.062], [4.647, 10.119, 14.79], [9.355, 0.16, 6.827], [1.267, 4.969, 6.842], [10.402, 2.577, 6.752], [9.43, 6.233, 9.228], [3.481, 10.419, 6.043], [10.253, 1.352, 9.002], [1.757, 10.182, 9.87], [5.074, 6.42, 9.928], [2.72, 5.62, 6.521], [4.296, 5.354, 14.255], [8.915, 4.001, 10.663], [5.908, 1.83, 9.43], [6.021, 8.093, 12.581], [3.206, 2.782, 11.205], [7.583, 8.795, 6.242], [6.082, 9.27, 6.707], [5.896, 1.382, 10.958], [7.015, 8.956, 11.669], [9.098, 7.73, 9.774], [2.229, 6.995, 5.757], [10.363, 10.05, 13.999], [9.071, 9.065, 6.898], [2.196, 9.582, 5.472], [2.19, 0.501, 13.647], [1.453, 8.596, 7.797], [3.56, 4.339, 5.855], [7.655, 8.007, 10.506], [3.37, 10.364, 7.683], [5.785, 5.104, 14.849], [4.518, 7.212, 8.58], [3.714, 2.834, 6.541], [0.321, 0.802, 11.625], [10.253, 8.035, 10.867], [0.656, 0.847, 13.236], [8.758, 9.726, 14.085], [2.41, 3.217, 12.487], [0.914, 1.058, 10.143], [4.381, 5.662, 12.599], [3.457, 1.497, 5.612], [0.235, 9.938, 24.501], [3.739, 2.164, 24.709], [7.068, 7.772, 18.538], [2.016, 8.787, 22.776], [5.304, 0.868, 21.941], [7.238, 0.691, 26.09], [5.411, 3.526, 22.899], [7.234, 9.937, 24.503], [7.266, 9.754, 20.622], [9.014, 4.492, 22.538], [1.52, 4.145, 18.166], [5.486, 7.098, 26.521], [6.966, 4.771, 22.353], [3.737, 0.69, 26.088], [10.247, 4.846, 17.212], [8.954, 4.46, 20.193], [7.121, 10.447, 22.446], [1.986, 8.529, 24.986], [8.987, 3.282, 25.005], [8.985, 4.656, 26.475], [1.988, 1.841, 26.525], [2.93, 9.891, 18.675], [5.487, 8.528, 24.985], [10.334, 0.182, 22.565], [1.803, 2.287, 21.105], [3.788, 4.755, 22.406], [3.242, 4.86, 18.841], [1.984, 7.621, 21.107], [3.704, 10.17, 22.452], [7.236, 5.948, 26.1], [3.736, 5.948, 26.099], [5.502, 8.94, 22.826], [8.986, 7.097, 26.521], [5.485, 9.902, 26.452], [1.953, 3.542, 22.86], [1.984, 4.656, 26.474], [5.488, 3.28, 25.006], [8.402, 5.144, 16.03], [9.482, 9.82, 17.66], [3.558, 9.141, 20.684], [0.236, 5.947, 26.099], [0.364, 3.813, 20.808], [3.734, 4.688, 24.52], [0.237, 0.691, 26.089], [9.1, 9.108, 22.572], [10.256, 3.072, 16.247], [0.197, 0.976, 20.696], [0.235, 4.689, 24.519], [5.486, 4.656, 26.474], [7.237, 4.69, 24.519], [3.397, 3.67, 20.668], [0.237, 2.166, 24.71], [8.989, 9.901, 26.454], [1.985, 7.097, 26.519], [8.914, 3.329, 18.553], [3.737, 7.412, 24.704], [0.235, 7.411, 24.702], [8.987, 8.527, 24.986], [2.274, 6.103, 22.554], [0.169, 6.648, 21.203], [1.988, 3.28, 25.006], [8.987, 1.84, 26.527], [7.236, 7.411, 24.703], [7.238, 2.166, 24.711], [2.057, 0.914, 22.529], [5.336, 6.002, 22.183], [0.491, 5.055, 22.463], [5.489, 1.841, 26.528], [1.988, 9.903, 26.454], [8.707, 1.212, 22.73], [5.657, 7.645, 16.231], [3.732, 9.936, 24.501], [0.608, 6.21, 16.104], [3.756, 1.536, 15.558], [1.945, 0.347, 17.16], [5.665, 7.789, 20.551], [8.037, 2.721, 15.205], [6.527, 4.867, 11.392], [3.334, 6.421, 20.112], [9.346, 5.894, 18.719], [5.471, 1.976, 19.714], [6.62, 5.636, 17.536], [4.389, 1.627, 11.556], [4.864, 10.266, 18.406], [7.944, 0.391, 14.798], [7.662, 6.064, 20.815], [7.221, 3.495, 20.766], [7.666, 6.449, 13.901], [3.708, 9.02, 12.954], [3.694, 6.856, 14.796], [2.809, 1.232, 19.66], [9.98, 6.545, 13.138], [6.051, 1.778, 16.468], [0.015, 1.468, 18.185], [4.987, 3.967, 18.522], [6.68, 9.753, 16.773], [0.941, 4.368, 13.831], [8.624, 8.441, 15.081], [1.3, 8.655, 19.396], [4.021, 6.056, 17.364], [9.146, 8.187, 19.797], [0.538, 8.584, 16.182]]}, "structure_after_r2SCAN": {"cell_angstrom": [10.5, 10.5, 32.0], "elements": "Si O O O O Si O Si O O O O O O O O Si O O O O Si Si O Si Si Si Si O O O O O O O O O Si O O O Si Si O O O Si O Si Si Si Si O O Si O O O O O O O Si Si O O Si Si O Si O O O O O O O Hf O O O O O O Hf Hf Hf Hf Hf Hf Hf O O Hf Hf Hf Hf Hf Hf Hf Hf Hf Hf O O O O O Hf O O O Hf O O Hf O O O O O O O O O O O O O Hf O O Hf O O O O O Hf O O O O O O Ac O Ac Ac O O O Ac Ac O O O O O Ac Ac O O O O Ac O Ac Ac O O O Ac Ac", "tags": "000001100110010111111111100010001000000110111110011101001001010011111110221112121112121112222121111112212212211121221112221222122211222211122112111111111111111111111111111111", "positions_angstrom": [[9.438, 1.567, 7.608], [3.667, 6.087, 7.768], [10.252, 8.343, 5.988], [7.912, 2.169, 7.761], [0.241, 3.894, 8.889], [0.464, 7.008, 11.842], [8.257, 4.145, 13.135], [0.986, 3.529, 7.516], [6.335, 0.138, 7.523], [8.176, 9.776, 12.418], [6.19, 10.286, 10.844], [3.45, 8.221, 9.291], [4.907, 9.695, 5.631], [2.016, 2.253, 10.307], [9.073, 8.654, 8.487], [0.561, 5.467, 11.079], [3.842, 7.684, 16.102], [6.997, 2.272, 11.701], [4.026, 4.017, 10.559], [2.83, 8.913, 16.336], [3.106, 4.436, 14.797], [4.933, 5.264, 11.073], [7.674, 3.772, 11.69], [1.87, 7.44, 12.394], [10.03, 4.888, 9.94], [6.342, 1.71, 7.878], [2.511, 9.424, 8.701], [1.383, 8.343, 6.191], [10.926, 2.165, 13.877], [2.467, 2.821, 7.638], [5.47, 8.047, 7.571], [5.261, 2.635, 7.062], [4.726, 10.484, 14.482], [9.355, 0.16, 6.827], [1.267, 4.969, 6.842], [10.402, 2.577, 6.752], [9.43, 6.233, 9.228], [3.481, 10.419, 6.043], [10.253, 1.352, 9.002], [1.786, 10.252, 9.844], [5.08, 6.403, 9.892], [2.72, 5.62, 6.521], [4.172, 5.465, 14.19], [8.846, 3.973, 10.583], [5.905, 1.94, 9.39], [6.057, 8.193, 12.451], [3.24, 2.753, 11.275], [7.583, 8.795, 6.242], [6.082, 9.27, 6.707], [5.898, 1.387, 10.884], [7.027, 9.072, 11.54], [9.148, 7.733, 9.767], [2.229, 6.995, 5.757], [10.21, 10.16, 13.907], [9.071, 9.065, 6.898], [2.196, 9.582, 5.472], [2.136, 0.204, 13.338], [1.453, 8.596, 7.797], [3.56, 4.339, 5.855], [7.738, 8.006, 10.531], [3.37, 10.364, 7.683], [5.663, 5.154, 14.751], [4.518, 7.212, 8.58], [3.714, 2.834, 6.541], [0.161, 0.84, 11.562], [10.375, 8.074, 10.748], [0.647, 0.791, 13.129], [8.566, 10.074, 13.962], [2.719, 3.076, 12.718], [0.892, 1.091, 10.155], [4.333, 5.737, 12.529], [3.457, 1.497, 5.612], [-0.215, 10.664, 24.144], [3.289, 2.89, 24.352], [6.78, 8.286, 18.267], [1.48, 9.47, 22.434], [4.899, 1.485, 21.571], [6.788, 1.418, 25.732], [4.92, 4.182, 22.574], [6.783, 10.664, 24.145], [6.9, 10.386, 20.274], [8.569, 4.984, 22.274], [1.183, 4.5, 17.998], [5.035, 7.825, 26.163], [6.52, 5.293, 21.968], [3.287, 1.416, 25.731], [9.947, 5.256, 16.984], [8.516, 4.822, 19.851], [6.72, 11.1, 22.071], [1.536, 9.255, 24.628], [8.536, 4.008, 24.648], [8.534, 5.382, 26.117], [1.537, 2.568, 26.168], [2.594, 10.351, 18.406], [5.036, 9.255, 24.628], [9.957, 0.725, 22.162], [1.426, 2.864, 20.731], [3.348, 5.465, 21.993], [2.895, 5.287, 18.602], [1.598, 8.157, 20.858], [3.314, 10.835, 22.078], [6.785, 6.674, 25.742], [3.285, 6.675, 25.742], [5.077, 9.607, 22.502], [8.535, 7.824, 26.163], [5.034, 10.629, 26.095], [1.52, 4.192, 22.507], [1.534, 5.382, 26.117], [5.037, 4.007, 24.649], [8.145, 5.606, 15.902], [9.221, 10.192, 17.465], [3.12, 9.63, 20.454], [-0.215, 6.674, 25.741], [-0.086, 4.326, 20.502], [3.284, 5.415, 24.163], [-0.213, 1.418, 25.731], [8.651, 9.696, 22.304], [9.963, 3.565, 15.91], [-0.156, 1.471, 20.299], [-0.215, 5.416, 24.161], [5.036, 5.383, 26.116], [6.786, 5.417, 24.162], [3.008, 4.17, 20.382], [-0.214, 2.893, 24.352], [8.539, 10.627, 26.096], [1.535, 7.824, 26.161], [8.456, 3.732, 18.186], [3.286, 8.138, 24.346], [-0.215, 8.138, 24.344], [8.536, 9.254, 24.628], [1.785, 6.743, 22.363], [-0.24, 7.253, 20.92], [1.538, 4.007, 24.648], [8.537, 2.567, 26.17], [6.786, 8.138, 24.345], [6.788, 2.892, 24.354], [1.658, 1.566, 22.198], [4.979, 6.632, 21.878], [0.033, 5.636, 22.11], [5.039, 2.567, 26.17], [1.537, 10.63, 26.096], [8.352, 1.796, 22.348], [5.443, 7.884, 15.918], [3.281, 10.663, 24.143], [0.432, 6.473, 15.85], [3.321, 1.734, 14.979], [1.68, 0.744, 16.819], [5.264, 8.409, 20.186], [7.502, 3.17, 15.318], [6.482, 4.846, 11.366], [2.958, 6.766, 20.076], [9.051, 6.309, 18.488], [5.239, 2.322, 19.137], [6.354, 6.092, 17.44], [4.379, 1.542, 11.43], [4.532, 10.364, 18.251], [7.893, 0.856, 14.628], [7.203, 6.437, 20.37], [6.79, 3.899, 20.47], [7.585, 6.648, 13.775], [3.735, 8.946, 12.851], [3.544, 6.965, 14.63], [2.471, 1.668, 19.359], [9.881, 6.667, 12.986], [5.839, 2.036, 16.694], [-0.273, 1.862, 17.78], [4.586, 4.4, 18.191], [6.382, 10.084, 16.432], [0.785, 4.493, 13.833], [8.298, 8.777, 14.897], [1.074, 8.969, 18.946], [3.702, 6.712, 17.386], [8.796, 8.727, 19.461], [0.338, 8.865, 16.066]]}, "run_times": ["melt and quench of 2 cells with the learned potential PET-MAD, 64 runs (174 atoms): 2,699 to 5,147 s each on 4 vCPUs (AMD EPYC, Intel Xeon).", "r²SCAN relaxation, 128 runs (174 atoms): 419 to 4,135 s each on 16 vCPUs (AMD EPYC, Intel Xeon).", "a step, with no result as it stopped with an error, 8 runs: 7 to 9 s each on 16 vCPUs (AMD EPYC, Intel Xeon)."]}